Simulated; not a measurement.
{"formula": "Ag2B2SeS3", "space_group": "C2", "property": "barrier to an ion's migration", "of": {"ion": "Ag", "charge": 1, "mechanism": "vacancy", "path": "the easiest that leads in all three directions"}, "method": {"name": "r²SCAN in a supercell, on paths from nudged elastic bands in the learned potential PET-MAD", "program": "The DFT code, with UPET 0.3.1 and ASE 3.30 for the paths", "known_error": "For vacancies of singly charged cations in eleven crystals in our tests, plain r²SCAN missed measured barriers by 0.1 eV on average, and at worst by 0.3 eV."}, "notes": ["The barrier is the least energy, above the lowest form of one isolated vacancy, at which the hops that were found join into one network in three directions. The energy to make the vacancy, its binding to other defects, and zero-point motion are left out.", "The supercell has 48 atoms and repeats every 9.8 Å, with the crystal's lattice held. The vacancy is made by removing Ag⁺, against a uniform background charge, so no polaron goes with it.", "The potential's own figures and the size corrections come from structures that the learned potential PET-MAD relaxed and DFT didn't. The potential was trained on r²SCAN, and has no notion of charge.", "Each energy has its own size correction, for the strain between the defect and its periodic copies, which the potential finds in a cell of 288 atoms.", "The search follows a limited number of forms and hops, and can miss a lower path.", "Fixed settings of the search for hops, unless a run says otherwise: BFGS relaxes the defect's forms to 0.015 eV/Å or for 150 steps, whichever comes first. Each hop is first relaxed halfway along, in up to 5 of the roomiest ways past the atoms in between. Only hops that may bear on a barrier, and a few more, get a band, by one of those ways. Another way gets one only if its middle lies below that band's top, so a lower way can be missed. A band starts with 5 to 9 images between its ends, and has springs of 1 eV/Å² and the improved tangent. FIRE moves it to 0.3 eV/Å or for 25 steps, and then, with its top image climbing and looser limits for the others, to 0.04 eV/Å or for 80 steps. A band that passes a resting place is split there. A top image that hasn't settled is then moved on its own, by BFGS. A hop is given up if its ends relax to other places, if over 0.12 eV/Å is left on its top image, or if an atom jumps over 2.2 Å between images. In a larger cell BFGS relaxes each form and saddle to 0.01 eV/Å or for 110 steps, with a saddle kept from moving along its unstable mode, or along its band if none is found. It counts as lost there if its fastest atom's distance to one of its 4 nearest neighbours changes by over 0.3 Å. Any band still running 120 minutes into the search is stopped, and so is any relaxation at 180 minutes.", "Fixed settings of the denser bands in PET-MAD: up to 12 hops that still have no saddle, and may decide the easiest path or the barrier that was asked for, get such bands from two starts, and keep the lower. Those have 7 to 35 images between their ends, whatever number the run has set, and springs of 5 eV/Å². FIRE moves them whole for up to 250 steps, and only then do their top images climb, by BFGS. They are given up 220 minutes into the search, and in this potential the search's other two limits on time are 180 minutes longer than usual.", "Fixed settings of DFT's correction of a hop: it takes up to 10 quasi-Newton steps, which start from the potential's force constants and move no atom over 0.2 Å. They end once the next is predicted to change the energy by under 0.02 eV, or 0.06 after the last that is allowed, and that change is added. A saddle whose first forces reach 0.15 eV/Å (rms) is also tested by a step off it, if any step is left.", "The remaining notes are on the crystal's structure and ground state.", "r²SCAN puts Cu's and Ag's filled d levels too high, so such a compound's gap is typically 0.6 to 1.1 eV too narrow, and can close."], "values": {"barrier_in_all_three_directions_eV": 0.45, "hops_calculated_in_DFT": [{"between": "two Ag sites", "length_Å": 3.34, "saddle_above_the_lowest_form_eV": 0.27}, {"between": "two Ag sites", "length_Å": 3.54, "direction": "in the ac plane", "saddle_above_the_lowest_form_eV": 0.45}, {"between": "two Ag sites", "length_Å": 3.92, "direction": "in the ac plane", "saddle_above_the_lowest_form_eV": 0.45}], "neighbours_of_the_moving_ion": {"at_the_limiting_saddle": "3 S at 2.34 to 2.43 Å and 4 B at 3.02 to 3.46 Å", "nearest_other_atom_there": "Se at 3.09 Å", "nearest_S_there_had_they_not_moved": "2.13 to 2.35 Å", "nearest_S_when_it_is_on_its_lattice_site": "3 at 2.53 to 2.63 Å"}, "size_correction_in_the_barrier_eV": -0.02, "by_the_learned_potential_alone": {"barrier_in_all_three_directions_eV": 0.48, "energies_along_the_limiting_hop_without_size_correction_eV": [0.0, 0.12, 0.27, 0.41, 0.51, 0.44, 0.3, 0.13, 0.0], "limiting_hop_bows_by_Å": 0.6}}, "structure": {"cell": {"a": 10.075, "b": 5.472, "c": 5.699, "beta": 121.21}, "sites": [["Ag", "4c", 0.1391, 0, 0.8991], ["B", "4c", 0.1289, 0.463, 0.3893], ["Se", "2a", 0, 0.6348, 0], ["S", "2b", 0, 0.296, 0.5], ["S", "4c", 0.2593, 0.2235, 0.3529]], "relaxed_in": "r²SCAN", "starting_structure": "a guess, made by putting other elements into a known structure and scaling its cell"}, "ground_state": {"method": "r²SCAN", "program": "dft", "energy_above_hull_meV_per_atom": 83, "magnetic_order": "none"}, "notes_on_the_results": {"notes": ["For the vacancy, DFT's energy is that of a structure which the potential relaxed and DFT didn't, since DFT's forces on it were already small.", "On the potential's vacancy and saddle, r²SCAN found forces of 0.07 eV/Å (rms). Relaxing the saddle in r²SCAN moved atoms by up to 0.07 Å. That took 1 step for the saddle.", "Of 4 candidate hops, the potential has a finished band for 3. Those with no finished band include one of 5.47 Å along b, whose roughly relaxed middle lies at 1.41 eV.", "The easiest path, which crosses the crystal along b, takes 0.27 eV, by a calculation that rests partly on structures which only the potential relaxed.", "In the supercell the potential has 0.33 eV for the saddle that limits its own easiest path, and on the same structures, with no atom moved, a second potential, PET-OMat, has 0.25 eV."]}, "run_times": {"this_property": ["The learned potential PET-MAD, relaxations and nudged elastic bands for a vacancy's hops, then single points of the smaller cell in PET-OMat (47 atoms, at least 3 paths, minima and saddles relaxed again with 287 atoms): 2.3 min on 16 vCPUs (AMD EPYC).", "The learned potential PET-MAD, finite-difference Hessian to precondition DFT's steps, 4 runs (47 atoms): 21 to 40 s each on 4 vCPUs, summing to 2.0 min.", "r²SCAN single point, 7 runs (47 atoms, 1 k-point, charged cell): 11 to 14 s each on 4 vCPUs (AMD EPYC), summing to 84 s.", "Together these used 50 vCPU-minutes."]}}